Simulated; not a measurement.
{"formula": "CdTe", "space_group": "F-43m", "property": "a dopant's or impurity's charge states, levels and formation energy", "of": {"defect": "Br on Te's site"}, "series": ["Guests on Te's site in CdTe (F-43m)", "Br on Te's site in different crystals"], "results": {"r²SCAN+rVV10": {"method": {"name": "r²SCAN+rVV10 supercell at one k-point, searched from several starting structures in PBEsol, corrected for its size, and set against HSE06's band edges, with the energies of the states that are stable or nearly so from a larger supercell of 128 atoms at four k-points", "program": "VASP 6.6.1 for the supercells and the alignment of the band edges, and our DFT code for the host's permittivities, gap in HSE06 and competing phases, with our own scripts for the search, the relaxations and the size correction", "known_error": "As it's run here, 16 levels of single donors were 0.12 eV from measured ones on average, or 39% of their mean depth. It gave no value for 4 more, which may be the harder ones. The tests of the method as it's run here weren't blind: the calculation, and our rules for which values count, were refined after results on those cases had been seen, though nothing was fitted to them. With earlier builds and no larger supercell, a blind test missed our pass mark on 20 donors, whose depths were 0.15 eV from measured ones on average (75% of the mean depth). Formation energies were checked only for 8 interstitial 3d metals in Si, and were 0.43 eV (16%) from measured ones on average, and mostly too low.", "formation_energies": "They are VASP's, all lowered by 0.02 eV, which is our DFT code's difference from it on single points at a charge of +1, each with its own elements. That is because VASP's PAW files here are lighter."}, "values": {"host_band_gap_in_HSE06_eV": 1.57, "stable_charges": [1, 0], "transition_levels": [{"charges": "+1/0", "rests_on": "a hydrogen-like model with r²SCAN's band mass", "above_valence_band_eV": 1.56, "below_conduction_band_eV": 0.01, "kind": "shallow donor"}], "formation_energy_with_fermi_level_at_valence_band_top_eV": {"+1": -0.56, "0": 1.0, "-1": 3.03}, "formation_energy_with_fermi_level_in_mid_gap_eV": 0.23, "growth_for_these_energies": {"favours_the_defect": "most", "chemical_potentials_from_elements_at_0_K_eV": {"Br": -1.57, "Te": -1.03}, "in_equilibrium_with": ["elemental Cd", "solid CdBr₂ from the Materials Project"]}}, "bader_charges": {"method": "Bader's partition of r²SCAN+rVV10's density in our DFT code, on VASP's structures and spins, in units of e. They are usually much smaller than formal charges.", "by_the_cell's_charge": {"+1": {"guest": -0.61, "atom_that_it_replaces": -0.61, "nearest_neighbours": [{"element": "Cd", "count": 4, "mean_charge": 0.68, "in_the_perfect_crystal": 0.61}]}}}, "second_code": {"method": "Our DFT code repeated the stable states in r²SCAN+rVV10 as single points on VASP's structures and spins, with its own PAW files and its own energies of the elements. It then searched each for a lower electronic state, with the spin free and the atoms held. The structures, the band edges, any change in a larger supercell and any hydrogen-like estimate are taken from the first calculation, so those aren't checked.", "formation_energy_from_the_elements_in_mid_gap": {"VASP_eV": -0.29, "dft_eV": -0.31, "difference_as_percent": -7.6}, "search_by_charge": {"+1": "It found no state more than 0.05 eV lower."}}}, "HSE06": {"method": {"name": "HSE06 supercell at one k-point, with the atoms relaxed from where r²SCAN+rVV10 left them after a search in PBEsol, and corrected for its size, with r²SCAN+rVV10's changes of energy in a larger supercell of 128 atoms at four k-points", "program": "Our DFT code, after the semilocal runs in VASP 6.6.1, with our own scripts for the search, the relaxations and the size correction", "known_error": "As it's run here, 19 levels of single donors were 0.10 eV from measured ones on average, or 32% of their mean depth. It gave no value for 1 more, which may be the harder ones. The tests of the method as it's run here weren't blind: the calculation, and our rules for which values count, were refined after results on those cases had been seen, though nothing was fitted to them. With an earlier build of VASP, no larger supercell and the atoms held, a blind test missed our pass mark on 20 donors, whose depths were 0.13 eV from measured ones on average (59% of the mean depth)."}, "values": {"host_band_gap_eV": 1.57, "stable_charges": [1, 0], "transition_levels": [{"charges": "+1/0", "rests_on": "a hydrogen-like model with r²SCAN's band mass", "above_valence_band_eV": 1.56, "below_conduction_band_eV": 0.01, "kind": "shallow donor"}]}}, "DD-RSH-CAM": {"method": {"name": "DD-RSH-CAM supercell at one k-point, with the atoms relaxed from where r²SCAN+rVV10 left them after a search in PBEsol, and corrected for its size, with r²SCAN+rVV10's changes of energy in a larger supercell of 128 atoms at four k-points", "program": "Our DFT code, after the semilocal runs in VASP 6.6.1, with our own scripts for the search, the relaxations and the size correction", "known_error": "As it's run here, 20 levels of single donors were 0.15 eV from measured ones on average, or 50% of their mean depth, and mostly too deep. The tests of the method as it's run here weren't blind: the calculation, and our rules for which values count, were refined after results on those cases had been seen, though nothing was fitted to them. With an earlier build of VASP, no larger supercell and the atoms held, a blind test missed our pass mark on 17 donors, whose depths were 0.19 eV from measured ones on average (79% of the mean depth)."}, "values": {"host_band_gap_eV": 1.96, "stable_charges": [1, 0], "transition_levels": [{"charges": "+1/0", "rests_on": "a hydrogen-like model with r²SCAN's band mass", "above_valence_band_eV": 1.95, "below_conduction_band_eV": 0.01, "kind": "shallow donor"}]}}}, "agreement": "The functionals r²SCAN+rVV10, HSE06 and DD-RSH-CAM agree that this defect can turn positive (a donor level), and that it is stable at a charge of +1 and 0. A level counts here however deep it is, and needn't dope the crystal. The one level that can be compared is (+1/0): r²SCAN+rVV10, HSE06 and DD-RSH-CAM make it shallow by the same hydrogen-like model, and differ by under 1% of the gap. These results aren't independent: the hybrids start from r²SCAN+rVV10's structures and spins, or from each other's, and try no other charge, and r²SCAN+rVV10 takes HSE06's band edges.", "formation_energy_from_the_elements_in_mid_gap": {"about": "The guest comes from its element at 0 K, and any atom that it replaces returns to its own, so no compound limits their chemical potentials. The Fermi level is in the middle of HSE06's gap, and each method has its own lowest charge there. The elements have r²SCAN's structures and magnetic orders in each method, but for weak moments and moves worth under 0.05 eV, and any change that r²SCAN found in a larger supercell is added in each. Unless it's noted otherwise, the r²SCAN and rev-vdW-DF2 values are VASP's, shifted by our DFT code's difference from it on single points in r²SCAN. The HSE06 value comes from the same code and supercells as its levels, with no dispersion forces. The rev-vdW-DF2 value comes from single points in VASP on r²SCAN's structures and spins, at each charge within 0.5 eV of the lowest in r²SCAN. HSE06's and rev-vdW-DF2's formation energies haven't been checked against measurements.", "r²SCAN+rVV10": {"program": "VASP, shifted towards our DFT code", "charge": 1, "energy_eV": -0.31}, "HSE06": {"program": "our DFT code", "charge": 1, "energy_eV": -0.32, "by_charge_with_fermi_level_at_valence_band_top_eV": {"+1": -1.11}}, "rev-vdW-DF2": {"program": "VASP, shifted towards our DFT code", "charge": 1, "energy_eV": -0.34}, "agreement": {"on_the_sign": "they agree", "spread_eV": 0.03, "spread_as_percent_of_the_mean_size": 9}}, "explaining_quantities": {"about": "These are for the first supercell, and the charges that came out stable, except those whose energy is only an estimate. Each functional relaxes from the last one's structure, and stops once it's predicted to gain under 8 meV more (16 in r²SCAN, after its first step), so distances may be a few hundredths of an Å off its own minimum, or still the last one's. One k-point can split bonds that should be equal, by as much as 6% for a soft centre in a narrow gap, and so a splitting of that size doesn't show a real distortion. A guest's move off its site may be false too. Orbitals are Kohn–Sham ones at the supercell's one k-point, which misses the band edges, and count from that functional's own valence-band top with no correction for the cell's charge, so they aren't transition levels. The nearest atoms needn't all be bonded.", "host_band_edges_on_r²SCAN+rVV10's_structure_with_the_mean_potentials_aligned": {"r²SCAN+rVV10": {"valence_band_top_eV": 0.0, "conduction_band_bottom_eV": 1.17}, "HSE06": {"valence_band_top_eV": -0.25, "conduction_band_bottom_eV": 1.32}}, "host_static_permittivity_in_r²SCAN_principal_values": [10.4, 10.4, 10.4], "r²SCAN+rVV10": {"moments_and_shares": "within VASP's atomic spheres", "nearest_atoms_of_the_replaced_atom_Å": {"Cd": [2.81, 2.82, 2.83, 2.83]}, "by_charge": {"+1": {"no_atom_moved_in_this_functional": true, "nearest_atoms_Å": {"Cd": [2.91, 2.95, 3.0, 3.05]}, "guest_off_its_site_Å": 0.03, "largest_move_of_a_host_atom_Å": 0.2, "the_cell's_moment_μB": 0, "highest_filled_orbital": {"eV": -0.13, "percent_on_the_guest": 0}, "lowest_empty_orbital": {"eV": 1.92, "percent_on_the_guest": 4}}}}, "HSE06": {"moments_and_shares": "Hirshfeld's and Voronoi's, in our DFT code", "nearest_atoms_of_the_replaced_atom_Å": {"Cd": [2.81, 2.82, 2.83, 2.83]}, "by_charge": {"+1": {"no_atom_moved_in_this_functional": true, "nearest_atoms_Å": {"Cd": [2.91, 2.95, 3.0, 3.05]}, "guest_off_its_site_Å": 0.03, "largest_move_of_a_host_atom_Å": 0.2, "the_cell's_moment_μB": 0, "highest_filled_orbital": {"eV": -0.17, "percent_on_the_guest": 0}, "lowest_empty_orbital": {"eV": 2.37, "percent_on_the_guest": 5}}}}, "DD-RSH-CAM": {"moments_and_shares": "Hirshfeld's and Voronoi's, in our DFT code", "nearest_atoms_of_the_replaced_atom_Å": {"Cd": [2.81, 2.82, 2.83, 2.83]}, "by_charge": {"+1": {"nearest_atoms_Å": {"Cd": [2.9, 2.93, 2.98, 3.02]}, "guest_off_its_site_Å": 0.02, "largest_move_of_a_host_atom_Å": 0.18, "the_cell's_moment_μB": 0, "highest_filled_orbital": {"eV": -0.18, "percent_on_the_guest": 0}, "lowest_empty_orbital": {"eV": 2.73, "percent_on_the_guest": 6}}}}}, "structure": {"host": {"relaxed_in": "r²SCAN+rVV10", "relaxed_by": "our DFT code", "cell": {"a": 6.517}, "sites": [["Cd", "4a", 0, 0, 0], ["Te", "4c", 0.25, 0.25, 0.25]], "starting_structure": "a measured one from the Crystallography Open Database"}, "defect_in_r²SCAN+rVV10": {"supercell_vectors_Å": [[9.775, 0.0, -9.775], [0.0, 9.775, -9.775], [9.775, 9.775, 0.0]], "the_16_nearest_atoms_from_the_guest_by_charge_Å": {"+1": [["Cd", -1.7, -1.66, -1.69], ["Cd", 1.71, -1.67, 1.73], ["Cd", 1.72, 1.77, -1.71], ["Cd", -1.74, 1.79, 1.75], ["Te", 0.02, -3.23, -3.24], ["Te", -3.26, -3.23, 0.03], ["Te", 3.25, -3.23, -0.01], ["Te", 3.25, 0.0, -3.25], ["Te", -0.02, -3.23, 3.27], ["Te", -3.26, 0.05, -3.25], ["Te", -3.26, 0.01, 3.27], ["Te", 3.26, 0.06, 3.28], ["Te", -0.03, 3.29, -3.25], ["Te", 3.26, 3.29, 0.04], ["Te", -3.27, 3.29, -0.02], ["Te", 0.03, 3.29, 3.28]]}}}, "notes": {"on all the methods": ["Charges from +1 to −1 were calculated, in a supercell of 54 atoms whose images lie 13.8 Å apart. There, at one mean-value k-point, away from Γ, VASP relaxed 31 defect structures with PBEsol, and then, with r²SCAN+rVV10, the best at each charge that the defect held. A relaxation stops, often at its first step in the second functional, once it is predicted to gain under 4 meV more in the first or 8 meV in the second (16 after its first step), and that gain is counted. One that runs out of steps may have up to 50 meV left. The size correction (after Kumagai and Oba) uses a static permittivity of 10.4. Of the structures in PBEsol, 16 began from random distortions, at charges of +1 and −1. Where PBEsol left other forms near the best there, the lowest few were relaxed in r²SCAN+rVV10 too. Last, four in PBEsol began from the best structure of a nearby charge. That stage found no clearly lower state that is counted.", "At a charge of −1 the extra electrons spread widely from each of the search's usual starting structures that settled in PBEsol, whose conduction band lies too low. So four distorted starting structures were relaxed again at a k-point where that band lies 0.73 eV higher. The lowest structure that kept those electrons localised was relaxed in r²SCAN+rVV10 at the usual k-point, and kept them there too.", "Only the nearest neighbours are listed, so longer bonds may be left out.", "Every value leaves out spin–orbit coupling, which in r²SCAN+rVV10 narrows the host's gap by 0.26 eV (22%).", "The host was relaxed with its symmetry kept. On a coarser k-mesh that both codes took, VASP's gap with the supercell's PAW files differs from our DFT code's in HSE06 by −0.092 eV (−5.8%), and in DD-RSH-CAM by −0.060 eV (−3.1%). The conduction-band bottom is set by our DFT code's gap, so depths below it from VASP's cells would change by as much against VASP's own.", "DD-RSH-CAM's share of exact exchange comes from the electronic permittivity in r²SCAN, and wasn't made self-consistent. Fitted to the screening in the random-phase approximation on r²SCAN's bands, its inverse range is 1.14 Å⁻¹.", "The search can still miss a lower structure. In 91 settled defects of a random sample, twelve further random starting structures at each charge that they held lowered the least energy at some Fermi level by over 0.1 eV in 11, in r²SCAN's first supercell. The median of those falls was 0.4 eV (17% of the gap), and the largest 1.9 eV. Counting unstable charges too, 27 of 424 states fell by over 0.1 eV. This record's values include no such further random structures.", "To scale any error here, 0.1 eV is 6.3% of this crystal's gap in HSE06. The tests and other runs of ours that the methods' notes cite mostly used earlier builds of the programs."], "on r²SCAN+rVV10": ["Aligned by the mean electrostatic potential, HSE06's valence-band top lies 0.25 eV below r²SCAN+rVV10's, and its conduction-band bottom 0.15 eV above r²SCAN+rVV10's, whose gap is 1.17 eV with the supercell's settings. Unless it is said below, a deep level stays put while those edges move, so its depth changes by that edge's shift.", "With r²SCAN+rVV10, VASP also relaxed the states that are stable or nearly so in a larger supercell, of 128 atoms whose images lie 18.4 Å apart, and corrected them likewise. That changed their energies by 0.00 eV at +1. In that cell they and the perfect crystal were last relaxed with four k-points in place of one, which by itself changed their energies by up to 0.01 eV. The results include those changes, while the structures are the first cell's. Any other charge takes the change of the nearest one that was repeated. Counting from the valence-band top, the first cell alone gave (+1/0) shallow, about 0.013 eV from the conduction-band bottom by a hydrogen-like model.", "The level (+1/0) is shallow: no deeper state of its electron was found by a search that began in PBEsol, and a hydrogen-like model with a calculated band mass of 0.11 free-electron masses binds it by roughly 0.013 eV. No negative state was found to be stable in the gap (though the crossing (+1/−1) lies only 0.22 eV inside the conduction band).", "At a charge of +1, it has 4 Cd at 2.91 to 3.05 Å, where Te had 4 Cd at 2.82 Å.", "At a charge of −1 it or the atoms near it can rearrange, but the best such structure that was found misses being stable by 0.45 eV where it comes nearest: it has 4 Cd at 2.72 to 3.27 Å, where Te had 4 Cd at 2.82 Å, and lies 1.3 Å off the site, and 2 Cd atoms have moved 0.9 to 1.0 Å towards the defect's site.", "Br₂ is taken as no richer than at 1000 K and 1 bar, and all else is at 0 K. With the Fermi level less than 0.56 eV above the valence-band top its energy is below zero, so it would form until it had pushed the Fermi level back.", "The chemical potentials rest on energies at 0 K in r²SCAN+rVV10, by our DFT code, of the elements, the host and any competing phases, each relaxed within its symmetry and searched for lower magnetic states in small cells. Those phases were picked from lists of known and predicted crystals by earlier calculations and learned potentials' estimates, so one may have been missed. Unmeasured cells that seem to be only the host with a little of the guest weren't counted."], "on HSE06": ["Our DFT code then relaxed the perfect cell and three of the defect's structures in HSE06, on the same lattice but without dispersion forces. The perfect cell's atoms hardly moved. The valence-band top is the perfect cell's highest level, moved by HSE06's step from its k-point to the true top, and the gap of 1.6 eV is HSE06's by our DFT code.", "At each structure's end our DFT code searched for a lower electronic state, with the net spin free. The atoms were held in that search, so it can miss a state that is lower only once they have moved. For the states that count it found none more than 0.03 eV lower.", "With r²SCAN+rVV10, VASP also relaxed the states that are stable or nearly so in a larger supercell, of 128 atoms whose images lie 18.4 Å apart, and corrected them likewise. That changed their energies by 0.00 eV at +1. In that cell they and the perfect crystal were last relaxed with four k-points in place of one, which by itself changed their energies by up to 0.01 eV. HSE06 wasn't run in that cell, and its energies at those charges are given the same changes. Any other charge takes the change of the nearest one that was repeated.", "As the Fermi level rises through the gap, the defect's charge goes from +1 to 0. (+1/0) is shallow: no deeper state of its electron was found, and a hydrogen-like model with a calculated band mass of 0.11 free-electron masses binds it by roughly 0.013 eV. No negative state was found to be stable in the gap (though the crossing (+1/−1) lies only 0.35 eV inside the conduction band).", "Counting from the valence-band top, the study from r²SCAN+rVV10's energies, in the same gap, has (+1/0) shallow, about 0.013 eV from the conduction-band bottom by a hydrogen-like model.", "At a charge of +1, it has 4 Cd at 2.91 to 3.05 Å, where Te had 4 Cd at 2.82 Å.", "At a charge of −1 it can rearrange, but the best such structure that was found misses being stable by 0.72 eV where it comes nearest: it has 4 Cd at 2.72 to 3.30 Å, where Te had 4 Cd at 2.82 Å, and lies 1.3 Å off the site, and 2 Cd atoms have moved 0.9 to 1.0 Å towards the defect's site.", "The defect's own relaxation in HSE06 gained 0.00 eV at +1, 0.00 eV at 0 and 0.02 eV at −1.", "A shallow level's depth isn't the hybrid's own, since the model takes the mass and permittivity that the study in r²SCAN used."], "on DD-RSH-CAM": ["Our DFT code then relaxed the perfect cell and three of the defect's structures in DD-RSH-CAM, on the same lattice but without dispersion forces. The perfect cell's atoms hardly moved. The valence-band top is the perfect cell's highest level, moved by DD-RSH-CAM's step from its k-point to the true top, and the gap of 2.0 eV is DD-RSH-CAM's by our DFT code. DD-RSH-CAM's share of exact exchange falls from 100% at short range to 13% at long range, which is the inverse of the crystal's electronic permittivity, and is half way between at 0.4 Å.", "At each structure's end our DFT code searched for a lower electronic state, with the net spin free. The atoms were held in that search, so it can miss a state that is lower only once they have moved. For the states that count it found none more than 0.03 eV lower.", "With r²SCAN+rVV10, VASP also relaxed the states that are stable or nearly so in a larger supercell, of 128 atoms whose images lie 18.4 Å apart, and corrected them likewise. That changed their energies by 0.00 eV at +1. In that cell they and the perfect crystal were last relaxed with four k-points in place of one, which by itself changed their energies by up to 0.01 eV. DD-RSH-CAM wasn't run in that cell, and its energies at those charges are given the same changes. Any other charge takes the change of the nearest one that was repeated.", "As the Fermi level rises through the gap, the defect's charge goes from +1 to 0. (+1/0) is shallow: no deeper state of its electron was found, and a hydrogen-like model with a calculated band mass of 0.11 free-electron masses binds it by roughly 0.013 eV. No negative state was found to be stable in the gap (though the crossing (+1/−1) lies only 0.17 eV inside the conduction band).", "Counting from the valence-band top, the study from r²SCAN+rVV10's energies, in HSE06's gap of 1.6 eV, has (+1/0) shallow, about 0.013 eV from the conduction-band bottom by a hydrogen-like model.", "At a charge of +1, it has 4 Cd at 2.90 to 3.02 Å, where Te had 4 Cd at 2.82 Å.", "At a charge of −1 it can rearrange, but the best such structure that was found misses being stable by 0.35 eV where it comes nearest: it has 4 Cd at 2.71 to 3.29 Å, where Te had 4 Cd at 2.82 Å, and lies 1.3 Å off the site, and 2 Cd atoms have moved 0.9 to 1.0 Å towards the defect's site.", "The defect's own relaxation in DD-RSH-CAM gained 0.00 eV at +1, 0.01 eV at 0 and 0.02 eV at −1.", "A shallow level's depth isn't the hybrid's own, since the model takes the mass and permittivity that the study in r²SCAN used."]}, "run_times": ["HSE06 single point, with a search for lower states, in our DFT code (54 atoms): 442 s on 8 vCPUs (AMD EPYC).", "HSE06 relaxation, with a search for lower states, in our DFT code, 4 runs (54 atoms): 151 to 1,525 s each on 8 vCPUs (AMD EPYC, Intel Xeon).", "HSE06 band edges of the host in our DFT code (2 atoms): 4 s on 16 vCPUs (AMD EPYC).", "DD-RSH-CAM single point, with a search for lower states, in our DFT code (54 atoms): 529 s on 8 vCPUs (AMD EPYC).", "DD-RSH-CAM relaxation, with a search for lower states, in our DFT code, 4 runs (54 atoms): 184 to 2,515 s each on 8 vCPUs (AMD EPYC, Intel Xeon).", "DD-RSH-CAM band edges of the host in our DFT code (2 atoms): 7 s on 16 vCPUs (AMD EPYC).", "HSE06 single point of a reference in our DFT code, 2 runs (3 to 4 atoms): 9 to 22 s each on 8 vCPUs (AMD EPYC).", "r²SCAN+rVV10 single point, with a search for lower states, in our DFT code, 2 runs (54 atoms): 55 to 78 s each on 8 vCPUs (AMD EPYC).", "r²SCAN+rVV10 single point of a reference in our DFT code, 2 runs (3 to 4 atoms): 3 to 12 s each on 8 vCPUs (AMD EPYC)."]}